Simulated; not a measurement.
{"formula": "Ca5Al", "space_group": "C2/m", "property": "plasma frequency and Fermi velocity", "method": {"name": "r²SCAN", "program": "The DFT code and BoltzTraP2 26.3.1", "known_error": "In our tests on 28 metals, its plasma frequencies missed the measured ones by 13% in the median and were mostly too high, most of all in the magnets Fe and FeSn, at 1.7 and 2.6 times the measured."}, "notes": ["BoltzTraP2 interpolated the bands from 2018 irreducible k-points. The sums over the Fermi surface are at 300 K, without spin–orbit coupling. The plasma frequency is Drude's, unscreened. All electrons are taken to have one mean free path λ, which isn't calculated. Correlations that make electrons heavier are left out.", "These are the figures of the magnetic order that is given, and can change much with that order."], "structure": {"cell": {"a": 13.268, "b": 3.901, "c": 9.301, "beta": 112.54}, "sites": [["Ca", "2a", 0, 0, 0], ["Ca", "4i", 0.3342, 0, 0.2137], ["Ca", "4i", 0.3665, 0, 0.6336], ["Al", "2c", 0, 0, 0.5]], "relaxed_in": "r²SCAN", "starting_structure": "a calculated one from the Alexandria database"}, "values": {"plasma_frequency_eV": 2.41, "rms_fermi_velocity_1e5_m_per_s": 3.57, "resistivity_times_mean_free_path_1e-16_ohm_m2": 34.7, "lowest_plasma_frequency_eV": 1.83, "highest_plasma_frequency_eV": 3.05, "resistivity_times_mean_free_path_along_best_axis_1e-16_ohm_m2": 27.3, "resistivity_times_mean_free_path_along_worst_axis_1e-16_ohm_m2": 46.9}, "ground_state": {"method": "r²SCAN", "program": "dft", "energy_above_hull_meV_per_atom": null, "magnetic_order": "antiferromagnetic"}, "notes_on_the_results": {"notes": ["The plasma frequency is 3.05 eV along b, 2.18 at 20° from the normal to the bc plane and 1.83 at 20° from c, with a root mean square of 2.41. On their own k-mesh, these sums have 0.65 states per eV and atom at the Fermi level.", "The resistivity times λ is 27.3 × 10⁻¹⁶ Ω m² along b, 35.2 at 11° from the normal to the bc plane and 46.9 at 11° from c, with a harmonic mean of 34.7.", "The remaining notes are on the crystal's structure and ground state.", "Another structure of this formula, one from OQMD in space group Pnma, lies 11 meV per atom below the crystal.", "Each spin is spread over several atoms or lies between them. The spin density's absolute value adds up to 2.03 μB per formula unit, and the moments within atomic spheres, without their signs, to 0.02. The state that counts as parallel spins has a net moment of 0.90 μB per formula unit, though part of that state's own spin density is opposed, so that its absolute value adds up to 1.55. DFT often gives a metal weak moments that the real one lacks, so this one's may not be real."]}, "run_times": {"this_property": ["r²SCAN single point with band energies, 5 runs (6 atoms, 441 k-points, spin-polarised): from 4.0 min (bands at 111 k-points) to 10 min (bands at 320 k-points) on 4 vCPUs (Intel Xeon), summing to 37 min.", "r²SCAN single point with band energies, 3 runs (6 atoms, 441 k-points, spin-polarised): from 2.7 min (bands at 770 k-points) to 3.5 min (bands at 1,009 k-points) on 16 vCPUs (Intel Xeon), summing to 9.3 min.", "BoltzTraP2, band interpolation and Boltzmann transport, 4 runs (6 atoms): from 8 s (8 bands, 111 irreducible k-points) to 68 s (10 bands, 2,018 irreducible k-points) on 4 vCPUs, summing to 96 s.", "Together these used 5.0 vCPU-hours."]}}